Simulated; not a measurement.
{"material": "amorphous Sn₅₇In₄₃ oxide", "nominal_atomic_percent": {"In": 15.44, "O": 64.09, "Sn": 20.47}, "how_its_cells_were_made": "The learned potential PET-MAD-S 1.6 cooled 6 melts of about 103 atoms (starting temperature 3400 to 4000 K) at 75 to 250 K/ps, with its pressure corrected to DFT's, to 45% of their starting temperature, and then to 300 K in a few ps. VASP, in r²SCAN+rVV10 without spin, then relaxed each glass's atoms and volume at 0 K. Springs kept the hot anions from pairing. So fast a quench leaves more disorder than a real glass has, and the composition may really crystallise or unmix.", "cell": "Number 5 of 6. One cell's values scatter about the glass's.", "atoms_in_the_cell": {"In": 16, "O": 66, "Sn": 21}, "structure": {"method": "A learned potential's quench, last relaxed in r²SCAN+rVV10 by our DFT code.", "cubic_cell_side_angstrom": 11.077, "positions_angstrom": {"In": [[3.54, 2.81, 0.72], [1.49, 8.4, 5.52], [3.33, 8.37, 0.59], [8.64, 3.17, 4.13], [4.61, 7.88, 8.45], [8.27, 6.9, 8.32], [6.54, 10.0, 7.42], [6.97, 9.19, 10.79], [6.46, 9.63, 3.05], [8.6, 10.95, 5.22], [1.1, 11.01, 0.88], [2.65, 3.61, 4.04], [3.49, 2.35, 7.34], [4.06, 10.17, 5.48], [4.13, 5.78, 6.03], [9.06, 5.7, 1.72]], "O": [[9.89, 1.14, 1.64], [1.53, 2.77, 7.76], [8.86, 8.08, 1.35], [8.61, 10.5, 7.33], [7.46, 7.26, 10.27], [6.89, 2.58, 5.5], [5.15, 4.25, 0.78], [5.12, 8.35, 1.83], [1.21, 9.05, 7.53], [8.12, 2.31, 8.07], [5.03, 6.16, 9.74], [2.53, 7.73, 9.75], [10.07, 3.98, 2.68], [3.47, 3.91, 5.88], [1.15, 2.5, 4.97], [3.02, 10.39, 0.45], [2.87, 0.56, 8.76], [4.41, 9.68, 7.44], [9.1, 6.52, 3.7], [3.03, 6.14, 0.73], [9.69, 1.68, 5.2], [4.07, 1.19, 5.72], [3.51, 7.75, 5.25], [5.16, 3.08, 8.22], [8.94, 6.79, 6.3], [1.43, 1.92, 0.1], [0.77, 6.61, 6.55], [4.63, 2.75, 3.23], [10.38, 3.72, 8.32], [2.12, 10.2, 4.76], [6.6, 7.96, 7.67], [8.86, 9.89, 10.19], [4.89, 1.43, 0.13], [3.27, 6.38, 7.81], [9.93, 4.21, 5.63], [7.43, 3.04, 2.24], [4.31, 5.43, 3.61], [10.57, 1.07, 9.03], [4.9, 9.07, 10.23], [7.01, 10.56, 1.24], [0.6, 9.85, 10.16], [0.13, 7.73, 4.17], [1.16, 5.43, 9.37], [7.22, 4.77, 4.13], [1.29, 5.38, 4.01], [8.18, 1.8, 10.6], [6.83, 6.01, 1.85], [6.48, 10.93, 9.3], [7.68, 4.85, 8.57], [6.44, 10.79, 5.55], [10.4, 10.35, 4.21], [1.25, 1.18, 2.64], [10.56, 3.61, 10.94], [8.2, 9.11, 4.07], [10.98, 6.5, 1.14], [2.47, 7.78, 2.57], [6.18, 5.52, 6.4], [2.95, 3.66, 9.95], [1.97, 3.84, 1.95], [10.21, 7.47, 9.25], [8.22, 4.72, 0.02], [0.49, 0.58, 6.61], [6.0, 7.77, 4.39], [7.46, 0.8, 3.48], [0.06, 9.34, 1.58], [4.78, 10.73, 3.57]], "Sn": [[8.59, 0.5, 9.04], [3.11, 5.64, 9.85], [1.54, 5.99, 2.1], [6.72, 3.63, 7.21], [6.45, 5.64, 10.99], [10.89, 2.63, 6.61], [1.0, 7.23, 8.45], [10.23, 8.6, 10.97], [0.93, 3.33, 9.57], [4.34, 11.05, 10.06], [7.42, 6.55, 5.01], [0.96, 10.87, 8.42], [5.64, 1.36, 4.43], [9.88, 8.71, 3.06], [10.61, 5.98, 5.07], [5.89, 4.34, 2.67], [0.12, 2.69, 1.63], [8.86, 3.51, 9.65], [4.29, 7.4, 3.37], [7.91, 1.26, 1.47], [0.77, 0.58, 4.52]]}}, "density": {"method": "The volume that VASP's r²SCAN+rVV10 gave after the learned potential's quench.", "known_error": "It was 4% from the measured density (root mean square) in 45 oxide glasses and dense films.", "g_per_cm3": 6.58}, "thermal_conductivity": {"method": "Calculated by the harmonic theory of Allen and Feldman, in r²SCAN+rVV10 without spin, by our plane-wave PAW DFT code. That relaxed the cell's atoms again at its volume, to 0.003 eV/Å, and found its force constants by perturbation theory, at 500 eV and Γ. They were interpolated to 4×4×4 wavevectors, with the long-ranged forces of the Born charges. A mode's diffusivity sums its couplings to the others by the heat flux, and we gave that sum's delta function a Gaussian's standard deviation of 0.99 meV, which is four spacings of the lower half of the modes. The modes have Bose–Einstein statistics, and the structure is frozen at every temperature. Anharmonicity, the long free paths of sound waves, any electrons' heat and a film's interfaces are left out.", "known_error": "It usually reads low, and it failed its check on films. For about 55 bulk oxide glasses at room temperature, it gave a median 0.8 of the measured value, and 0.65 to 1.1 for eight in ten. About a quarter of those were measured as diffusivities, which we multiplied by our own heat capacities. For 19 oxide and nitride films the median was 0.8 too, but that range was 0.5 to 1.6, and it predicted the changes between one laboratory's films no better than assuming none. In–Zn and In–Ga–Zn oxides read 0.45 to 0.75, and no oxide of Hf or Zr could be checked. Other temperatures are nearly unchecked, and the cold values can be much lower still, as Si₃N₄'s was at 100 K.", "at_300_k_w_per_m_k": 0.774, "along_x_y_and_z_at_300_k_w_per_m_k": [0.729, 0.788, 0.804], "by_temperature_w_per_m_k": {"100 K": 0.441, "150 K": 0.573, "200 K": 0.664, "250 K": 0.729, "300 K": 0.774, "400 K": 0.829, "500 K": 0.859, "600 K": 0.877}}, "dielectric_response": {"method": "Perturbation theory in r²SCAN+rVV10 by our DFT code, on a shifted 2×2×2 mesh, with the ions' part from the harmonic modes at Γ. One soft mode can dominate that part in a cell.", "known_error": "These weren't themselves checked against measurements. In 356 oxide cells both constants were a median 2% above those of a method in VASP, whose static constant erred by about 25% against measured oxides. That one was 1.6 to 1.8 times too high for five of nine films with much La or Zr, and only 0.4 to 0.6 of the four highest measured constants, those of Nb₂O₅, SrTa₂O₆, LaLuO₃ and a bismuth borate.", "electronic_dielectric_constant": 4.38, "static_dielectric_constant": 16.0, "mean_born_charges_e": {"In": 3.32, "O": -2.09, "Sn": 4.06}}, "notes_on_the_results": {"remarks": ["1 of the 6 melts showed Bragg peaks at first, and ended amorphous only when cooled again, faster."]}, "run_times": ["r²SCAN+rVV10 relaxation, perturbation theory with a field and Allen–Feldman sums in our DFT code (103 atoms): 791 s on 16 vCPUs (AMD EPYC)."]}